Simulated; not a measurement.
{"formula": "Fr2NaHoBr6", "space_group": "Fm-3m", "property": "relaxed structure and formation energy", "method": {"name": "r²SCAN+rVV10", "program": "our DFT code", "known_error": "On compounds with a large volume per atom in our tests, it missed measured formation enthalpies by 0.06 eV per atom and volumes by 1.7% on average."}, "notes": ["DFT took every step of the relaxation. No distortion of lower symmetry was looked for, except any that an order of spins or orbitals brings, so the crystal may be unstable against one.", "The values with spin–orbit coupling rest on a further run, with no atom moved. All the others leave it out.", "The hull is built from a list of measured and predicted phases of these elements, in the same method. Most of those were relaxed by a learned potential and then loosely by DFT, which in a few left the potential's cell as it was.", "Our list of phases has no other structure of this formula, so none was compared.", "Nearly all the compounds of Fr from which the hull is built are copies of like elements' compounds, so a missing competing phase is likelier than usual.", "Ho is calculated as trivalent, with its 4f electrons held in the core, so their moment and levels are left out. Its PAW file is pslibrary's, regenerated with an added f projector that was set by agreement with VASP.", "Holding 4f in the core leaves false steps in formation energy from one lanthanide to the next. The energy above the hull mostly cancels these steps. A frozen 4f shell overstates the lanthanides' contraction. In our r²SCAN tests against measured cells, insulators' volumes were typically 2% too large with Pr or Nd and 1 to 2% too small with Dy to Tm, against 0.5% too large with Y, La or Lu.", "Francium has no stable isotope, so this crystal is radioactive.", "The gap in r²SCAN+rVV10 is usually too narrow, but the 4f levels that are left out, above all Pr's and Tb's, can really lie inside a wide gap, and make the real one narrower still.", "With spin–orbit coupling a gap in r²SCAN+rVV10 is usually too narrow, so it needn't be nearer the real one than the gap without.", "Its values with spin–orbit coupling are our DFT code's without it, plus the changes that VASP finds in r²SCAN, since our DFT code can't add it with our PAW files that hold 4f electrons in the core."], "values": {"formation_energy_eV_per_atom": -2.091, "energy_above_hull_meV_per_atom": 0, "band_gap_eV": 4.87, "gap_is_direct": true, "least_direct_gap_eV": 4.87, "density_g_per_cm3": 5.22, "volume_Å3_per_atom": 35.4, "magnetic_order_without_4f_moments": "none", "formation_energy_with_spin_orbit_eV_per_atom": -2.084, "band_gap_with_spin_orbit_eV": 4.7, "least_direct_gap_with_spin_orbit_eV": 4.7, "dimensions_of_bonding": 3, "is_polar": false, "nearest_neighbours_Å": {"Ho–Br": 2.76, "Na–Br": 2.86, "Fr–Br": 3.97}, "neighbours": {"Fr": "12 Br at 3.97 Å [FrBr₁₂ cuboctahedron]", "Na": "6 Br at 2.86 Å [NaBr₆ octahedron]", "Ho": "6 Br at 2.76 Å [HoBr₆ octahedron]", "Br": "1 Ho at 2.76 Å, 1 Na at 2.86 Å and 4 Fr at 3.97 Å"}, "lowest_mixture_of_other_formulas": [{"formula": "Fr3Ho2Br9", "space_group": "R-3c", "share_of_atoms": 0.467, "formation_energy_eV_per_atom": -2.153, "structure_is_by_analogy": true}, {"formula": "Fr3HoBr6", "space_group": "C2/c", "share_of_atoms": 0.333, "formation_energy_eV_per_atom": -2.111, "structure_is_by_analogy": true}, {"formula": "NaBr", "space_group": "Fm-3m", "share_of_atoms": 0.2, "formation_energy_eV_per_atom": -1.8, "structure_is_from": "the Materials Project"}], "energy_above_that_mixture_meV_per_atom": -22}, "structure": {"cell": {"a": 11.229}, "sites": [["Fr", "8c", 0.25, 0.25, 0.25], ["Na", "4a", 0, 0, 0], ["Ho", "4b", 0.5, 0.5, 0.5], ["Br", "24e", 0.2546, 0, 0]], "relaxed_in": "r²SCAN+rVV10", "before_relaxation": {"source": "a guess, made by putting other elements into another crystal's structure, with its cell estimated from like compounds, by learned potentials and a fit to DFT's volumes", "space_group": "Fm-3m", "cell": {"a": 11.457}, "sites": [["Fr", "8c", 0.25, 0.25, 0.25], ["Na", "4a", 0, 0, 0], ["Ho", "4b", 0.5, 0.5, 0.5], ["Br", "24e", 0.2576, 0, 0]]}}, "notes_on_the_results": {"notes": ["Through its 6 Br, Na shares corners with 6 Ho. Through its 6 Br, Ho shares corners with 6 Na. That count leaves out Fr.", "The formation energy is relative to bcc Fr (a calculated form, as the solid has never been made), bcc Na, hcp Ho (taken without spin, though weak 5d moments would lower that metal by about 20 meV per atom in r²SCAN with 4f frozen) and solid Br₂.", "The relaxed crystal is itself among the listed phases, one built by analogy with a form of Cs₂NaYBr₆.", "No moments survive from a start with parallel spins.", "The band gap is direct, at Γ.", "In VASP's r²SCAN, the gap with spin–orbit coupling is 4.76 eV, against 4.92 eV without it. Its band edges weren't searched for again with spin–orbit coupling, so its gap with that may be too wide."]}, "run_times": {"relaxation_and_ground_state": ["Our DFT code, r²SCAN+rVV10 single point (10 atoms, 3×3×3 k-mesh, spin-polarised): 51 s on 4 vCPUs (Intel Xeon).", "Our DFT code, r²SCAN+rVV10 relaxation (10 atoms, 3×3×3 k-mesh, 6 steps): 1.8 min on 4 vCPUs (Intel Xeon).", "Our DFT code, r²SCAN+rVV10 relaxation (10 atoms, 5×5×5 k-mesh, 2 steps): 20 s on 16 vCPUs (Intel Xeon).", "Our DFT code, r²SCAN+rVV10 single point with band energies, 2 runs (10 atoms, 3×3×3 k-mesh): 23 s (bands at 2 k-points) and 30 s (bands at 20 k-points) on 4 vCPUs (Intel Xeon)."]}}